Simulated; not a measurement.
{"formula": "RaSr3Sn2", "space_group": "Pmc2_1", "property": "electric field gradients and quadrupole couplings", "method": {"name": "r²SCAN", "program": "dft", "known_error": "In our tests on 74 crystals, 83 quadrupole couplings of various elements lay typically 10% from the measured ones, and within 25% four times in five, though small ones can be far off."}, "notes": ["The gradients are for atoms at rest. Vzz is the tensor's principal value of largest size. A coupling is the size of eQVzz/h, for the isotope's tabulated quadrupole moment Q (Stone, IAEA, INDC(NDS)-0833, 2021). A site's number counts its element's sites in the structure's order.", "Spin–orbit coupling is left out, which can move the gradients at and beside Sn. In our tests it moved some heavy elements' by next to nothing, and Bi's in Bi₂Se₃ by over half.", "We haven't compared a gradient at Ra with measurement, so the known error doesn't cover it.", "The remaining notes are on the crystal's structure and ground state.", "Nearly all the compounds of Ra from which the hull is built are copies of like elements' compounds, so a missing competing phase is likelier than usual."], "caution": "The crystal's structure or ground state is in some doubt; see the notes after the results.", "structure": {"cell": {"a": 5.464, "b": 10.162, "c": 8.873}, "sites": [["Ra", "2a", 0, 0.0718, 0], ["Sr", "2a", 0, 0.3288, 0.3733], ["Sr", "2b", 0.5, 0.1801, 0.6698], ["Sr", "2b", 0.5, 0.429, 0.0472], ["Sn", "2a", 0, 0.3611, 0.7565], ["Sn", "2b", 0.5, 0.1492, 0.2823]], "relaxed_in": "r²SCAN", "starting_structure": "a guess, made by putting other elements into another crystal's structure, with its cell estimated from like compounds, by learned potentials and a fit to DFT's volumes"}, "values": {"sites": {"Ra": {"Vzz_1e21_V_per_m2": 15.2, "asymmetry": 0.3}, "Sr1": {"Vzz_1e21_V_per_m2": 2.09, "asymmetry": 0.13, "Vzz_axis": "along c (towards a neighbouring Sn)", "isotope": "87Sr", "quadrupole_coupling_size_MHz": 15.4, "highest_NQR_line_MHz": 2.56}, "Sr2": {"Vzz_1e21_V_per_m2": 1.9, "asymmetry": 0.03, "Vzz_axis": "at 82° to its shortest bond (to Sn)", "isotope": "87Sr", "quadrupole_coupling_size_MHz": 14.0, "highest_NQR_line_MHz": 2.34}, "Sr3": {"Vzz_1e21_V_per_m2": 1.78, "asymmetry": 0.65, "Vzz_axis": "at 27° to its shortest bond (to Sn)", "isotope": "87Sr", "quadrupole_coupling_size_MHz": 13.1, "highest_NQR_line_MHz": 2.11}, "Sn1": {"Vzz_1e21_V_per_m2": -1.64, "asymmetry": 0.51}, "Sn2": {"Vzz_1e21_V_per_m2": -4.5, "asymmetry": 0.6}}}, "ground_state": {"method": "r²SCAN", "program": "dft", "energy_above_hull_meV_per_atom": 12, "magnetic_order": "none"}, "notes_on_the_results": {"notes": ["The remaining notes are on the crystal's structure and ground state.", "In r²SCAN, a gap as narrow as this crystal's is often half the real one, or less."]}, "run_times": {"this_property": ["r²SCAN single point with electric field gradients (12 atoms, 90 k-points): 72 s on 4 vCPUs (Intel Xeon)."]}}